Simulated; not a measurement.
{"formula": "MgMn2(PO4)2F2", "space_group": "P-1", "property": "altermagnetism and spin splitting", "method": {"name": "r²SCAN+U (U = 1.7 eV on Mn)", "program": "dft", "known_error": "Its classing of a given order agreed with a second analysis for all 137 antiferromagnets in our tests, so it is as sure as the calculated order and structure."}, "notes": ["These values belong to the calculated collinear order, which may well not be the real one, and another order would have others.", "The remaining notes are on the crystal's structure and ground state.", "In our tests on oxides, the gap in r²SCAN with a U missed measured ones by 0.5 eV on average, and was about as often too wide as too narrow.", "r²SCAN+U can choose the wrong magnetic order, or give one to a crystal that really has none."], "caution": "The crystal's structure or ground state is in some doubt; see the notes after the results.", "values": {"is_altermagnet": false, "largest_spin_moment_within_a_sphere_μB": 3.39}, "structure": {"cell": {"a": 5.084, "b": 5.345, "c": 7.204, "alpha": 109.44, "beta": 106.89, "gamma": 91.3}, "sites": [["Mg", "1a", 0, 0, 0], ["Mn", "1c", 0, 0.5, 0], ["Mn", "1f", 0.5, 0, 0.5], ["P", "2i", 0.3951, 0.5924, 0.745], ["O", "2i", 0.1919, 0.6776, 0.8738], ["O", "2i", 0.3037, 0.317, 0.0982], ["O", "2i", 0.341, 0.2888, 0.6483], ["O", "2i", 0.3483, 0.7459, 0.5985], ["F", "2i", 0.134, 0.8858, 0.2357]], "relaxed_in": "r²SCAN+U (U = 1.7 eV on Mn)", "starting_structure": "a calculated one from the Materials Project"}, "ground_state": {"method": "r²SCAN+U", "program": "dft", "energy_above_hull_meV_per_atom": 55, "magnetic_order": "antiferromagnetic"}, "notes_on_the_results": {"notes": ["In the calculated order, spins are opposed in all of the Mn1–Mn2 pairs at 3.81 Å and in none at 5.08 Å. An element's sites are numbered as they come in the structure. The real crystal's pattern can be another.", "It isn't an altermagnet, since a translation takes one spin's atoms to the other's, which makes the two spins' bands the same at every k-point. None of the orders that were searched is one.", "The remaining notes are on the crystal's structure and ground state.", "Learned potentials relaxed some other structures of this formula and put them higher, and DFT didn't calculate them, so one may still be lower."]}}